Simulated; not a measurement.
{"formula": "Ba4GaIr2O10", "space_group": "Cmc2_1", "property": "band gap", "method": {"name": "HSE06, without phonons or spin–orbit coupling", "program": "The DFT code (and the DFT code for the ground state's spin–orbit coupling)", "known_error": "We have no test on such magnets, and in our tests on 44 magnetic insulators of 3d metals HSE06 missed the measured gap by 0.7 eV on average."}, "notes": ["Whether the gap is direct is judged in the zone of the magnetic cell, which is twice as large as the crystal's primitive cell and folds its bands.", "In our tests on eight semiconductors of Ru or Ir, HSE06's gaps were 0.3 eV wider than measured on average, and r²SCAN's were the nearer in six.", "Spin–orbit coupling, which is left out, may change this gap.", "An atomic sphere holds only a third to three quarters of a 4d or 5d ion's spin.", "The remaining notes are on the crystal's structure and ground state.", "r²SCAN can choose the wrong magnetic order, or give one to a crystal that really has none."], "caution": "Some of these results are doubtful; see the notes after them.", "values": {"band_gap_eV": 1.26, "gap_type": "direct", "least_direct_gap_eV": 1.26, "band_gap_with_spin_orbit_eV": null, "sizes_of_the_largest_moments_within_atomic_spheres_μB": {"Ir": 0.58, "O": 0.13}}, "structure": {"cell": {"a": 5.746, "b": 13.438, "c": 13.054}, "sites": [["Ba", "4a", 0, 0.0061, 0], ["Ba", "4a", 0, 0.2126, 0.2379], ["Ba", "4a", 0, 0.2861, 0.521], ["Ba", "4a", 0, 0.4874, 0.7639], ["Ga", "4a", 0, 0.3904, 0.0348], ["Ir", "4a", 0, 0.1301, 0.7342], ["Ir", "4a", 0, 0.2447, 0.8844], ["O", "4a", 0, 0.0145, 0.2239], ["O", "4a", 0, 0.2064, 0.03], ["O", "4a", 0, 0.2863, 0.733], ["O", "4a", 0, 0.4739, 0.5468], ["O", "8b", 0.221, 0.354, 0.92], ["O", "8b", 0.2287, 0.1333, 0.8498], ["O", "8b", 0.2471, 0.1378, 0.6315]], "relaxed_in": "r²SCAN", "starting_structure": "a guess, made by putting other elements into another crystal's structure, and relaxing or resizing it with learned potentials"}, "ground_state": {"method": "r²SCAN", "program": "The DFT code, and the DFT code for spin–orbit coupling, in r²SCAN's locally collinear form", "energy_above_hull_meV_per_atom": 13, "band_gap_eV": 0.16, "band_gap_with_spin_orbit_eV": 0.17, "magnetic_order": "antiferromagnetic"}, "notes_on_the_results": {"notes": ["HSE06 can hold up moments and open a false gap in a compound of a 4d or 5d metal that is really a metal, as many ruthenates and molybdates are.", "HSE06 with spin–orbit coupling isn't set up here for magnets. The change that the coupling makes in r²SCAN would leave a gap of 1.26 eV, but what it does to this partly filled shell there needn't hold in HSE06.", "The remaining notes are on the crystal's structure and ground state.", "The two runs' gaps are 0.17 eV with the coupling and 0.17 eV without it. The gap with the coupling is given as it stands, so its difference from the ground state's own gap includes the change of PAW data. With the coupling, single spins ended up to 79° from their starting order and axis, so its changes include that.", "With spin–orbit coupling, Ir's spin density can point many ways within each atom, and r²SCAN has no unique form for that. The run with it takes the locally collinear form, which follows the spin's direction at each point. The gap and Ir's spin can depend strongly on that choice, and on the code. The projected form, which is the DFT code's default and takes only the spin along one axis, tends to give narrower gaps, and the multicollinear form wider ones. None is known to be the most accurate."]}, "run_times": {"this_property": ["HSE06 single point with band energies, 2 runs (68 atoms, 6 k-points, spin-polarised): 2.7 min (bands at 3 k-points) and 4.2 min (bands at 5 k-points) on 32 vCPUs (AMD EPYC)."]}}